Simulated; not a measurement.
{"step": "AlHF2* → AlHF* + F*", "face": "Mo(110)", "about": "Part of a network of reactions for the thermal atomic layer deposition of Mo on itself. The slab was cut from the crystal at rev-vdW-DF2's lattice (a = 3.149 Å), and is 6.7 Å thick, with its lowest 50% of atoms held. In rev-vdW-DF2's tests of this slab with Cl, CO and an adatom, a finer k-mesh than the energies' moved an energy of adsorption by up to 0.03 eV (1.5%), a wider cell (where the site was the same) by 0.02 eV (0.8%), and more held layers by 0.02 eV (0.9%), where the percentages are of those energies' mean size. ", "method": "Plane-wave PAW DFT in our DFT code. rev-vdW-DF2 made the structures and vibrations, from starts that learned potentials proposed, and r²SCAN+rVV10, optB88-vdW and RPBE are single points on those structures. optB88-vdW is close kin to rev-vdW-DF2, so their agreement shows little, and RPBE has no dispersion, so it binds large fragments too weakly. A star marks what is adsorbed. Each fragment is alone in its cell on a clean face, where a film that grows is crowded and rough. Energies are electronic, with no zero-point energy unless they say so. The slab is Mo64, with its lowest 32 atoms held, in a cell of 1.12 nm² by 22.5 Å, with a dipole correction. Its k-mesh is 2×2 shifted for structures and 3×3 for energies, which are extrapolated from a Gaussian smearing of 0.2 eV. Each energy had a search for lower electronic states. rev-vdW-DF2's also tested for a magnet, and the other methods have spin only where it found one. Wavenumbers are with the slab held still, so by the reduced mass the stretch of a bond to one of its atoms is too low, by up to about half where that atom is much the lighter. Reactants and products are each at their lowest found, and apart, from runs that aren't among those timed here. Free molecules and solids were relaxed in rev-vdW-DF2 too, in cells and meshes of their own, and each method has one cutoff for them and the slab. Atoms count as bonded within 1.22 times the sum of their covalent radii plus 0.1 Å, and hollows of different stacking aren't told apart.", "search": "The learned potential PET-MAD began 18 scans and 40 guesses with the bonds half made, and refined the lowest, which it also tried at 24 other places. Another learned potential climbed from 32 copies of the lowest tops. A second search began from a low pose of AlHF2* that DFT had relaxed, and DFT also tried pulling that apart. DFT tried 3 of the lowest paths, and a lower one may exist. Moves between sites and conformers are taken to be faster than the step. One calculator jumped between all these structures, which is the likely cause of any warning on its trajectory's energy.", "known_errors": ["Against 15 barriers of small molecules on Ru, Rh, Ir and NiAl, derived from measurements (three are those of functionals that match molecular beams, one of them RPBE), the mean absolute error was 0.41 eV (46% of the mean size) in rev-vdW-DF2, 0.50 (55%) in r²SCAN+rVV10, 0.35 (39%) in optB88-vdW and 0.16 (18%) in RPBE. On average rev-vdW-DF2 put the 7 from the gas 0.56 eV (77%) too low, the 5 splittings on the surface 0.29 eV (31%) too low and the 3 recombinations 0.28 eV (22%) too high. In rev-vdW-DF2, 29 differences between them of over 0.2 eV (0.87 on average) were 58% off, and 86% had the right sign. So rev-vdW-DF2 missed our pass mark (0.2 eV and 25%, with differences under 50% off and 85% right in sign). RPBE met it. Trends between faces are barely tested. No measured case had a halogen, a precursor or a large ligand, or was on Mo or a silicide.", "In all 26 whole reactions that were checked against tabulated enthalpies (of metal halides, carbonyls and RuO₄), all four methods put the way from the gaseous precursor to the film too far uphill, by a mean 1.6 to 1.9 eV a molecule (47% to 57% of the mean size). Their spread doesn't show this error, and how it's shared among the steps is unknown.", "A random 162 steps were searched again on PET-MAD alone, about three times as hard and from another seed. In rev-vdW-DF2 its top was over 0.1 eV lower (about 14% of a typical barrier) in 24, and that much higher in 11. Only 10 of the lower ones were converged saddles that lead to the products, and those were at most 0.5 eV lower.", "As a test of the program alone, VASP made r²SCAN+rVV10 single points on the same structures for 1099 steps of smaller fragments without spin. Its barriers differed from our DFT code's by a mean 0.004 eV (0.6% of their mean size), and by at most 0.03."], "outcome": "The top is a saddle that was converged on DFT's forces, with a negative curvature along its mode. DFT relaxations from its two sides gave the structures before and after it. Those could stop at 0.05 eV/Å, so either may be a shelf and no true minimum.", "top_above_the_reactants_eV": {"rev-vdW-DF2": 0.58, "r²SCAN+rVV10": 0.58, "optB88-vdW": 0.6, "RPBE": 0.65, "range": "0.07 eV, 12% of their mean size (0.02 eV without RPBE)"}, "top_above_the_free_molecule_eV": {"rev-vdW-DF2": -1.85, "r²SCAN+rVV10": -2.22, "optB88-vdW": -1.79, "RPBE": -1.22, "range": "1.00 eV, 56% of their mean size (0.43 eV without RPBE)", "signs": "agree"}, "reaction_energy_eV": {"rev-vdW-DF2": 0.49, "r²SCAN+rVV10": 0.49, "optB88-vdW": 0.5, "RPBE": 0.53, "range": "0.04 eV, 8% of their mean size (0.01 eV without RPBE)", "signs": "agree"}, "rates": {"about": "By transition-state theory, at kT/h over the highest in free energy of the top and the two sides, with no tunnelling, diffusion or count of equivalent paths. Where two fragments meet, a constant is per site, and is to be multiplied by both coverages. The adsorbate's atoms vibrate harmonically on a rigid slab, with imaginary modes and those under 50 cm⁻¹ raised to that, which understates the entropy of what is loosely bound.", "°C": [200, 300, 400], "forward": {"rev-vdW-DF2_zero_point_change_to_the_top_eV": -0.04, "rev-vdW-DF2_prefactor_over_the_top_at_300_°C_per_s": "7.7e+12", "log10_rate_constant_per_s": {"rev-vdW-DF2": [7.1, 8.2, 8.9], "r²SCAN+rVV10": [7.0, 8.1, 8.9], "optB88-vdW": [6.9, 8.0, 8.7], "RPBE": [6.3, 7.5, 8.3], "range": [0.8, 0.7, 0.6], "range_without_RPBE": [0.2, 0.2, 0.2]}}, "backward": {"rev-vdW-DF2_zero_point_change_to_the_top_eV": -0.03, "rev-vdW-DF2_prefactor_over_the_top_at_300_°C_per_s": "4.7e+12", "log10_rate_constant_per_s": {"rev-vdW-DF2": [12.0, 12.2, 12.3], "r²SCAN+rVV10": [11.9, 12.1, 12.2], "optB88-vdW": [11.9, 12.0, 12.2], "RPBE": [11.6, 11.8, 12.0], "range": [0.4, 0.4, 0.3], "range_without_RPBE": [0.1, 0.2, 0.1]}}, "from_the_gas": {"about": "Of an ideal gas that is trapped at every collision, and then either leaves or takes this step, on 15 sites a nm².", "collisions_per_site_and_s_at_10_Pa": [9900.0, 9000.0, 8300.0], "log10_chance_per_collision": {"rev-vdW-DF2": [0.0, 0.0, 0.0], "r²SCAN+rVV10": [0.0, 0.0, 0.0], "optB88-vdW": [0.0, 0.0, 0.0], "RPBE": [0.0, 0.0, 0.0], "range": [0.0, 0.0, 0.0], "range_without_RPBE": [0.0, 0.0, 0.0]}}}, "in_rev-vdW-DF2": {"apart": {"AlHF2*": "Al to 3 Mo; F to 1 Mo; H to 2 Mo", "AlHF*": "Al to 3 Mo; H to 1 Mo", "F*": "F to 3 Mo"}, "along_the_path": {"before": {"eV_against_the_top_on_the_structures_mesh": -0.54, "parting_Al1–F2_Å": 1.76, "bonded": "Al to 3 Mo; F to 1 Mo; H to 2 Mo"}, "top": {"eV_against_the_top_on_the_structures_mesh": 0.0, "parting_Al1–F2_Å": 2.57, "bonded": "Al to 3 Mo; F to 3 Mo; H to 1 Mo"}, "after": {"eV_against_the_top_on_the_structures_mesh": -0.03, "parting_Al1–F2_Å": 3.04, "bonded": "Al to 3 Mo; F to 3 Mo; H to 2 Mo"}}, "at_the_top": {"bonds_to_the_slab_Å": {"Al1–Mo(s)": [2.6, 2.71, 2.87], "F2–Mo(s)": [2.15, 2.37, 2.52], "H4–Mo(s)": [1.85]}, "own_bonds_Å": {"Al1–F3": 1.66}, "bader_charge_e": -0.76, "bader_charges_e": {"Al1": 1.41, "F2": -0.76, "F3": -0.87, "H4": -0.53}, "work_function_eV": {"clean": 4.84, "with_it": 5.28}, "d_band_centre_of_the_bonded_atoms_when_clean_eV": -0.21, "largest_move_of_a_slab_atom_Å": 0.11, "wavenumbers_cm-1": "140i 61 78 129 162 172 220 314 355 529 826 1444", "structure_Å": "Al1 0.00 0.00 2.15; F2 2.50 0.31 1.62; F3 0.25 -0.01 3.79; H4 0.76 -1.77 1.46; Mo(s) -0.35 -1.43 0.01; Mo(s) -1.23 1.21 0.06; Mo(s) 1.44 1.27 0.01; Mo(s) 2.46 -1.46 0.05; Mo(s) 4.25 1.16 0.03"}}, "notes": ["No barrier was sought between the gas and its adsorbed state."], "doubts": ["Some of these results are doubtful; see the notes after them."], "notes_on_the_results": {"doubts": ["AlHF2* is 0.16 eV higher in rev-vdW-DF2 in the lowest pose found with no bond past the usual limit."]}, "run_times": ["a search for a fragment's poses with the learned potential PET-MAD (68 atoms): 414 s on 16 vCPUs (AMD EPYC).", "a search for a step's saddles with the learned potential PET-MAD, 2 runs (68 atoms): 731 to 762 s each on 16 vCPUs (AMD EPYC).", "rev-vdW-DF2 search for a saddle and its ends in our DFT code, with the learned potential PET-MAD choosing the steps, 5 runs (68 atoms): 546 to 2,111 s each on 16 vCPUs (AMD EPYC, Intel Xeon).", "rev-vdW-DF2 relaxation of a slab in our DFT code (64 atoms): 29 s on 16 vCPUs (AMD EPYC).", "rev-vdW-DF2 single point on a slab in our DFT code, with a search for lower electronic states, 3 runs (64 to 68 atoms): 19 to 277 s each on 16 vCPUs (AMD EPYC).", "r²SCAN+rVV10 single point on a slab in our DFT code, with a search for lower electronic states, 2 runs (64 to 68 atoms): 123 to 678 s each on 16 vCPUs (AMD EPYC, Intel Xeon).", "optB88-vdW single point on a slab in our DFT code, with a search for lower electronic states, 2 runs (64 to 68 atoms): 37 to 171 s each on 16 vCPUs (AMD EPYC, Intel Xeon).", "RPBE single point on a slab in our DFT code, with a search for lower electronic states, 2 runs (64 to 68 atoms): 32 to 52 s each on 16 vCPUs (AMD EPYC, Intel Xeon).", "searches for saddles and their ends with a learned potential, and not DFT (68 atoms): 18 s on one shared H100.", "rev-vdW-DF2 force constants of an adsorbate by finite differences in our DFT code (68 atoms): 297 s on 16 vCPUs (AMD EPYC)."]}